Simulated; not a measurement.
{"formula": "TaOsTe4", "space_group": "Pmn2_1", "property": "Mössbauer parameters", "of": {"nucleus": "189Os"}, "method": {"name": "r²SCAN+rVV10", "program": "dft", "known_error": "These runs use's own PAW data, which differ from the ground state's."}, "notes": ["The parameters are for atoms at rest. Velocities are for the γ ray of 36.2 keV. The coupling is eQVzz, for the ground level's tabulated quadrupole moment Q of +860 mb (Stone, IAEA, INDC(NDS)-0833, 2021). A site's number counts its element's sites in the structure's order.", "The isomer shift is against a source of ¹⁸⁹Ir, from the density at the nucleus by a straight line that is fitted to the measured shifts of 5 sites. So few sites, none of them in an alloy, make the known error itself unsure, and three of them are complex ions, which we calculated in salts of our own choice. We haven't compared this nucleus's calculated couplings with measured ones.", "Spin–orbit coupling is left out, which can move the gradients at and beside Os, Ta and Te. In our tests it moved some heavy elements' by next to nothing, and Bi's in Bi₂Se₃ by over half."], "values": {"sites": {"Os1": {"isomer_shift_mm_per_s": 0.64, "quadrupole_coupling_mm_per_s": 7.61, "Vzz_1e21_V_per_m2": 10.7, "asymmetry": 0.01, "Vzz_axis": "along c"}, "Os2": {"isomer_shift_mm_per_s": 0.61, "quadrupole_coupling_mm_per_s": 8.24, "Vzz_1e21_V_per_m2": 11.6, "asymmetry": 0.04, "Vzz_axis": "along c"}}, "mean_isomer_shift_mm_per_s": 0.62}, "structure": {"cell": {"a": 3.766, "b": 12.397, "c": 13.428}, "sites": [["Os", "2a", 0, 0.0362, 0], ["Os", "2a", 0, 0.2709, 0.4857], ["Ta", "2a", 0, 0.5514, 0.0034], ["Ta", "2a", 0, 0.784, 0.4863], ["Te", "2a", 0, 0.0727, 0.3944], ["Te", "2a", 0, 0.1689, 0.8427], ["Te", "2a", 0, 0.3397, 0.1014], ["Te", "2a", 0, 0.4004, 0.6468], ["Te", "2a", 0, 0.5727, 0.3918], ["Te", "2a", 0, 0.6889, 0.8487], ["Te", "2a", 0, 0.8382, 0.0898], ["Te", "2a", 0, 0.9253, 0.6369]], "relaxed_in": "r²SCAN+rVV10", "starting_structure": "a calculated one from the Materials Project"}, "ground_state": {"method": "r²SCAN+rVV10", "program": "dft", "energy_above_hull_meV_per_atom": 7, "magnetic_order": "none"}, "notes_on_the_results": {"notes": ["By Löwdin's projections in the DFT code, Os1's d orbitals hold 7.17 electrons, and dxy + dx²−y² − (dxz + dyz)/2 − dz² is +0.08, with z along the axis of Vzz; Os2's d orbitals hold 7.16 electrons, and dxy + dx²−y² − (dxz + dyz)/2 − dz² is +0.09, with z along the axis of Vzz. These counts move charge from anions to cations, so they compare only between sites with like neighbours, and to about 0.03 electron. A positive imbalance makes Vzz more positive, but uneven p orbitals, which aren't counted, often outweigh it."]}, "run_times": {"this_property": ["r²SCAN+rVV10 single point with electric field gradients (24 atoms, 312 k-points): 81 s on 16 vCPUs (Intel Xeon).", "r²SCAN+rVV10 single point with electric field gradients on a coarser k-mesh as a check (24 atoms, 162 k-points): 7.0 min on 4 vCPUs (Intel Xeon).", "r²SCAN+rVV10 single point (24 atoms, 162 k-points): 2.0 min on 16 vCPUs (AMD EPYC).", "Together these used 82 vCPU-minutes."]}}